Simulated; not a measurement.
{"formula": "Ca2ZnIn3", "space_group": "Cm", "property": "plasma frequency and Fermi velocity", "method": {"name": "r²SCAN", "program": "The DFT code and BoltzTraP2 26.3.1", "known_error": "In our tests on 28 metals, its plasma frequencies missed the measured ones by 13% in the median and were mostly too high, most of all in the magnets Fe and FeSn, at 1.7 and 2.6 times the measured."}, "notes": ["BoltzTraP2 interpolated the bands from 1020 irreducible k-points. The sums over the Fermi surface are at 300 K, without spin–orbit coupling. The plasma frequency is Drude's, unscreened. All electrons are taken to have one mean free path λ, which isn't calculated. Correlations that make electrons heavier are left out."], "structure": {"cell": {"a": 11.277, "b": 4.798, "c": 7.682, "beta": 132.73}, "sites": [["Ca", "2a", 0, 0, 0], ["Ca", "2a", 0.08, 0, 0.5789], ["Zn", "2a", 0.3692, 0, 0.5585], ["In", "2a", 0.3772, 0, 0.188], ["In", "2a", 0.685, 0, 0.9716], ["In", "2a", 0.7129, 0, 0.4104]], "relaxed_in": "r²SCAN", "starting_structure": "a calculated one, made by putting other elements into a structure from the Materials Project or the Crystallography Open Database and relaxing it with the learned potential PET-OMat"}, "values": {"plasma_frequency_eV": 3.67, "rms_fermi_velocity_1e5_m_per_s": 6.24, "resistivity_times_mean_free_path_1e-16_ohm_m2": 24.2, "lowest_plasma_frequency_eV": 3.46, "highest_plasma_frequency_eV": 3.92, "resistivity_times_mean_free_path_along_best_axis_1e-16_ohm_m2": 22.7, "resistivity_times_mean_free_path_along_worst_axis_1e-16_ohm_m2": 27.1}, "ground_state": {"method": "r²SCAN", "program": "dft", "energy_above_hull_meV_per_atom": 22, "magnetic_order": "none"}, "notes_on_the_results": {"notes": ["The plasma frequency is 3.92 eV along b, 3.62 at 13° from c and 3.46 at 13° from the normal to the bc plane, with a root mean square of 3.67. On their own k-mesh, these sums have 0.34 states per eV and atom at the Fermi level.", "The resistivity times λ is 22.7 × 10⁻¹⁶ Ω m² at 7° from c, 23.1 along b and 27.1 at 7° from the normal to the bc plane, with a harmonic mean of 24.2."]}, "run_times": {"this_property": ["r²SCAN single point with band energies (6 atoms, 288 k-points, bands at 143 k-points): 34 s on 4 vCPUs (AMD EPYC).", "r²SCAN single point with band energies, 4 runs (6 atoms, 288 k-points): from 18 s (bands at 320 k-points) to 28 s (bands at 1,020 k-points) on 16 vCPUs (AMD EPYC), summing to 91 s.", "BoltzTraP2, band interpolation and Boltzmann transport, 3 runs (6 atoms, 4 bands): from 5 s (143 irreducible k-points) to 9 s (1,020 irreducible k-points) on 4 vCPUs (AMD EPYC), summing to 20 s.", "Together these used 28 vCPU-minutes."]}}